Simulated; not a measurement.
{"formula": "HfFe4Pd", "space_group": "F-43m", "property": "magnetocrystalline anisotropy and orbital moments", "method": {"name": "r²SCAN with spin–orbit coupling, by second variation with a local stand-in for r²SCAN's exchange–correlation kernel in the spins' response", "program": "dft", "known_error": "We haven't tested its orbital moments against measurements."}, "notes": ["Orbital moments are means over a site's atoms, within atomic spheres, in second variation, and positive where parallel to the atom's spin.", "The finest k-mesh has 512 points, with 57 empty bands and a smearing of 0.1 eV.", "The remaining notes are on the crystal's structure and ground state.", "r²SCAN puts the magnetic metals Cr, Fe and Co too low in energy beside many of their compounds, so one that has been made can seem unstable, most of all where that element is among its competing phases.", "r²SCAN can give a metal moments that are too large, or that the real one lacks, and can choose the wrong order."], "structure": {"cell": {"a": 6.897}, "sites": [["Hf", "4a", 0, 0, 0], ["Fe", "16e", 0.6252, 0.6252, 0.6252], ["Pd", "4c", 0.25, 0.25, 0.25]], "relaxed_in": "r²SCAN", "starting_structure": "a calculated one from the Alexandria database"}, "values": {"anisotropy_constant_MJ_per_m3": null, "spin_magnetisation_T": 1.34, "orbital_moments_μB": {"spins along a": {"Hf": -0.038, "Fe": 0.043, "Pd": 0.045}}}, "ground_state": {"method": "r²SCAN", "program": "dft", "energy_above_hull_meV_per_atom": 110, "magnetic_order": "ferromagnetic"}, "notes_on_the_results": {"notes": ["Spin–orbit coupling is added to the collinear state by second variation. In r²SCAN the spin moments within atomic spheres are Hf −0.48, Fe 2.61, Pd 0.26 μB.", "The crystal and its order are cubic, so to second order in the coupling no direction is favoured. The fourth-order constant that is left isn't calculated. In a metal it is usually some hundredths of a MJ/m³, but can be much more where an atom has a large orbital moment."]}, "run_times": {"this_property": ["r²SCAN single point with force-theorem magnetic anisotropy (6 atoms, 8×8×8 k-mesh, spin-polarised): 42 s on 4 vCPUs (Intel Xeon)."]}}